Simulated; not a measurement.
{"formula": "Pd(NO3)2·2H2O", "space_group": "P2_1/c", "property": "effective masses", "method": {"name": "r²SCAN+rVV10 without spin–orbit coupling or phonons, as the bare bands' conductivity masses, averaged over each edge's carriers at 300 K", "program": "The DFT code and BoltzTraP2 26.3.1"}, "notes": ["A carrier's mass is the harmonic mean over directions.", "The distance to the next band is the least at one k-point, among the states within 0.1 eV of the edge.", "A density-of-states mass gives the effective density of states at 300 K, and can lie under the conductivity mass where a band isn't parabolic.", "Values are capped at 50 mₑ. A heavier mass is only rough, and the interpolation's noise can make it far too light.", "Coordinates of k are in the reciprocal axes of the conventional cell.", "The remaining notes are on the crystal's structure and ground state.", "In a crystal of molecules, the gap in r²SCAN+rVV10 was typically 35 to 45% narrower than by G₀W₀ in our tests."], "caution": "Some of these results are doubtful; see the notes after them.", "values": {"electron_mass_mₑ": 4.2, "electron_masses_by_direction_mₑ": {"along b": 2.2, "along a": 3.9, "normal to the ab plane": "over 50"}, "electron_density_of_states_mass_mₑ": 7.6, "effective_density_of_conduction_states_at_300_K_per_cm3": 5.2e+20, "conduction_bottom_at": "zone-boundary point k = (0.5, 0.5, 0)", "distance_to_the_next_conduction_band_eV": 0.0, "hole_mass_mₑ": 31, "hole_masses_by_direction_mₑ": {"along c": 16, "along b": 40, "normal to the bc plane": "over 50"}, "hole_density_of_states_mass_mₑ": 26, "effective_density_of_valence_states_at_300_K_per_cm3": 3.2e+21, "valence_top_at": "zone-boundary point k = (0.5, 0, 0)", "distance_to_the_next_valence_band_eV": 0.0}, "structure": {"cell": {"a": 5.542, "b": 5.258, "c": 10.093, "beta": 97.02}, "sites": [["Pd", "2a", 0, 0, 0], ["N", "4e", 0.2388, 0.2288, 0.7231], ["H", "4e", 0.2614, 0.5994, 0.0415], ["H", "4e", 0.4236, 0.6672, 0.5942], ["O", "4e", 0.157, 0.0973, 0.283], ["O", "4e", 0.1898, 0.214, 0.5917], ["O", "4e", 0.3016, 0.7241, 0.5208], ["O", "4e", 0.3694, 0.0572, 0.7748]], "relaxed_in": "r²SCAN+rVV10", "starting_structure": "a calculated one from the Materials Project"}, "ground_state": {"method": "r²SCAN+rVV10", "program": "dft", "energy_above_hull_meV_per_atom": 5, "magnetic_order": "none"}, "notes_on_the_results": {"notes": ["Electrons, whose edge lies at the zone-boundary point k = (0.5, 0.5, 0): 2.20 mₑ along b, 3.90 along a and 130 normal to the ab plane, with a harmonic mean of 4.18. Their density-of-states mass, with all bands and valleys, is 7.57 mₑ. Two bands meet at the edge, to within 5 meV.", "Holes, whose edge lies at the zone-boundary point k = (0.5, 0, 0): 15.5 mₑ along c, 39.8 along b and 140 normal to the bc plane, with a harmonic mean of 30.9. Their density-of-states mass, with all bands and valleys, is 25.6 mₑ. At the edge's own wavevector, the next band lies 0.07 eV lower. Among the states within 0.1 eV of the edge, that vertical distance falls to zero.", "The gap of these bands, 2.09 eV, is well under HSE06's with spin–orbit coupling, 3.85, so their edges may be other states than the real ones, or have other shapes."], "on_the_method": {"known_error": "We have no test on crystals of molecules or on bands as narrow as its electrons' and holes', whose masses depend strongly on the functional, and whose real carriers often hop as small polarons."}}, "run_times": {"this_property": ["r²SCAN+rVV10 single point with band energies, 5 runs (30 atoms, 36 k-points): from 8 s (bands at 180 k-points) to 29 s (bands at 320 k-points) on 16 vCPUs, summing to 76 s.", "r²SCAN+rVV10 single point with band energies (30 atoms, 36 k-points, bands at 1 k-point): 17 s on 4 vCPUs (Intel Xeon).", "BoltzTraP2, band interpolation and Boltzmann transport (30 atoms, 4 bands, 490 irreducible k-points): 4 s on 4 vCPUs (Intel Xeon).", "Together these used 22 vCPU-minutes."]}}